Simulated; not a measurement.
{"formula": "Rb2CuCl4·2H2O", "space_group": "P4_2/mnm", "property": "magnetic ground state among collinear orders", "method": {"name": "r²SCAN", "program": "dft", "known_error": "On insulators without a U in our tests, it told rightly whether a magnet has a net moment or is an antiferromagnet in 124 of 135, missed measured ordered moments by 0.4 μB on average, and gave an order to 9 of 22 that really have none. Its competing phases and elements may have used one too. Put on one zero, their energies agreed within 0.13 meV per atom in nine of ten, but about one magnetic run in fifty ended in another state."}, "notes": ["The moments are spins alone, and a site's is that within a sphere whose radius is about 0.4 of its atom's shortest bond.", "A label such as Cl1 counts that element's sites, in the structure's order."], "caution": "Some of these results are doubtful; see the notes after them.", "structure": {"cell": {"a": 7.62, "c": 8.024}, "sites": [["Rb", "4d", 0, 0.5, 0.25], ["Cu", "2a", 0, 0, 0], ["O", "4e", 0, 0, 0.2437], ["H", "8j", 0.0737, 0.0737, 0.3158], ["Cl", "4f", 0.2098, 0.2098, 0], ["Cl", "4g", 0.2843, 0.7157, 0]], "relaxed_in": "r²SCAN", "starting_structure": "a measured one from the Crystallography Open Database"}, "values": {"magnetic_order": "ferromagnetic", "kind_of_order_is_decided_in_this_method": true, "net_moment_μB_per_formula_unit": 1.0, "magnetisation_T": 0.05, "site_moments_μB": {"Cu": 0.67, "Cl1": 0.08}, "list_of_orders": [{"order": "parallel spins", "energy_meV_per_magnetic_atom": 0}, {"order": "spins opposed in half of the Cu–Cu pairs at 6.72 Å", "energy_meV_per_magnetic_atom": 0.6}, {"order": "spins opposed in all of the Cu–Cu pairs at 6.72 Å", "energy_meV_per_magnetic_atom": 1.0}, {"order": "no moments", "energy_meV_per_magnetic_atom": 486}]}, "ground_state": {"method": "r²SCAN", "program": "dft", "energy_above_hull_meV_per_atom": 4}, "notes_on_the_results": {"notes": ["By their coarse meshes of k-points, the list's energies can be several meV off.", "This is the lowest state found from four collinear starts. The list's distances and energies, per Cu, are from rougher runs with fewer k-points, on the structure relaxed from parallel spins. With the full k-points, and relaxed only where that promised a gain, the best other state lies 0.6 meV per Cu higher. In the list, the state at +486 is a metal.", "Without a U, the gap in r²SCAN of a compound with moments on an open d shell can be several times too narrow."]}}